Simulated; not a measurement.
{"formula": "Pu3PN3", "space_group": "R-3", "property": "a calculation that gave no result", "of": {"calculation": "an absorption spectrum", "settings": {"gap": "HSE06", "wavelength": 589, "thickness": 500}}, "method": {"name": "an absorption spectrum, for the crystal as relaxed in r²SCAN", "program": "dft"}, "notes": ["The remaining notes are on the crystal's structure and ground state.", "A partly filled 5f shell has several states in r²SCAN, and a calculation can end in one that is up to 0.1 eV per atom above the lowest, with another gap and another ranking of the magnetic orders.", "r²SCAN can choose the wrong magnetic order, or give one to a crystal that really has none."], "caution": "The crystal's structure or ground state is in some doubt; see the notes after the results.", "structure": {"cell": {"a": 6.659, "c": 19.985}, "sites": [["Pu", "18f", 0.0037, 0.3526, 0.4027], ["P", "6c", 0, 0, 0.1663], ["N", "18f", 0.0068, 0.3235, 0.6237]], "relaxed_in": "r²SCAN", "starting_structure": "a calculated one from the Alexandria database"}, "ground_state": {"method": "r²SCAN", "program": "dft", "energy_above_hull_meV_per_atom": 65, "magnetic_order": "ferromagnetic", "kind_of_order_is_decided_in_this_method": false}, "notes_on_the_results": {"notes": ["It stopped with an error.", "The remaining notes are on the crystal's structure and ground state.", "The ground state's moments on plutonium are the spins alone, without the orbital moments that spin–orbit coupling brings. The real moments on plutonium, and their order, may be quite different, or they may vanish.", "The magnetic order is undecided, since the states that were compared may fill their orbitals differently.", "In r²SCAN, a gap as narrow as this crystal's is often half the real one, or less."]}, "run_times": {"this_calculation": ["r²SCAN single point with independent-particle optics, with its SCF unconverged, 4 runs (14 atoms, 432 k-points, spin-polarised): from 4.6 min to 10 min (both of those: 1 k-point for the optics, 90 empty bands) on 16 vCPUs, summing to 31 min.", "r²SCAN single point with independent-particle optics, stopped by an error (14 atoms, 432 k-points, 123 empty bands, spin-polarised): 6.7 min on 32 vCPUs (Intel Xeon).", "Together these used 12 vCPU-hours."]}}